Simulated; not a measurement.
{"series": "dissociative adsorption, as the crystal changes (reaction: AsH₂C(CH₃)₃(g) → AsHC(CH₃)₃* + H*; face: (111)A-2×2; cover of the other sites: none; site: two bonded surface atoms)", "what_changes": "the crystal", "about": "These values are gathered from the members' own records, and the series may have further members that aren't given here. A pair of members is compared in the methods that have both. The methods disagree on it if two put it in opposite orders, each by more than any stated margin, and it's otherwise too close to tell if one is within that margin. Signs are counted likewise. A percentage is null where the mean size is within the margin. Agreement between methods doesn't show that they're right.", "quantities": [{"quantity": "the barrier from the lowest earlier minimum on the surface to the saddle, in eV", "methods_and_checks": ["Plane-wave PAW DFT on slabs in the DFT code, with no zero-point terms. A learned potential proposed the structures, r²SCAN+rVV10 converged them, and any other method is a single point on those. This sort of step missed our check against measurements. Against 3 measured activation energies of hydrides' and HCl's sticking on Si(001) and Ge(001), with zero-point terms added and the lowest of our mechanisms for each, r²SCAN+rVV10 was off by 0.33 eV on average (98% of their mean size), and too low in each. On the same structures the error was 0.26 eV (77%) in HSE06-D3(BJ), 0.21 eV (62%) in rev-vdW-DF2, 0.19 eV (57%) in RPBE. An apparent activation energy of sticking is only a rough measure of the saddle's energy from the gas. RPBE has no dispersion term, so can put a state that dispersion binds, as it does a large adsorbed molecule, far too high. The methods' agreement is therefore also counted without it."], "members": [{"member": "GaAs, at two bonded surface atoms (bare Ga and bare As)", "r²SCAN+rVV10": 1.14, "HSE06-D3(BJ)": 1.2, "rev-vdW-DF2": 1.12, "RPBE": 1.2, "ωB97M-V": 1.45}, {"member": "InP, at two bonded surface atoms (bare In and bare P)", "r²SCAN+rVV10": 0.91, "HSE06-D3(BJ)": 0.97, "rev-vdW-DF2": 0.89, "RPBE": 0.9, "ωB97M-V": 1.27}], "agreement": {"margin": 0.03, "all methods but RPBE": {"on_each_member's_sign": {"agree": 2, "disagree": 0}, "on_each_pair's_order": {"agree": 1, "disagree": 0}}, "all methods": {"on_each_member's_sign": {"agree": 2, "disagree": 0}, "on_each_pair's_order": {"agree": 1, "disagree": 0}}, "HSE06-D3(BJ) against r²SCAN+rVV10": {"on_each_member's_sign": {"agree": 2, "disagree": 0}, "on_each_pair's_order": {"agree": 1, "disagree": 0}, "mean_difference": 0.06, "mean_absolute_difference_as_percent_of_the_mean_size": 5.9, "mean_absolute_difference_in_changes_between_members_as_percent_of_their_mean_size": 0.0}, "rev-vdW-DF2 against r²SCAN+rVV10": {"on_each_member's_sign": {"agree": 2, "disagree": 0}, "on_each_pair's_order": {"agree": 1, "disagree": 0}, "mean_difference": -0.02, "mean_absolute_difference_as_percent_of_the_mean_size": 2.0, "mean_absolute_difference_in_changes_between_members_as_percent_of_their_mean_size": 0.0}, "ωB97M-V against r²SCAN+rVV10": {"on_each_member's_sign": {"agree": 2, "disagree": 0}, "on_each_pair's_order": {"agree": 1, "disagree": 0}, "mean_difference": 0.335, "mean_absolute_difference_as_percent_of_the_mean_size": 32.7, "mean_absolute_difference_in_changes_between_members_as_percent_of_their_mean_size": 21.7}, "RPBE against r²SCAN+rVV10": {"on_each_member's_sign": {"agree": 2, "disagree": 0}, "on_each_pair's_order": {"agree": 1, "disagree": 0}, "mean_difference": 0.025, "mean_absolute_difference_as_percent_of_the_mean_size": 3.4, "mean_absolute_difference_in_changes_between_members_as_percent_of_their_mean_size": 30.4}}}, {"quantity": "the largest rise on the whole way from the reactants to the products, any desorption included, in eV", "methods_and_checks": ["Plane-wave PAW DFT on slabs in the DFT code, with no zero-point terms. A learned potential proposed the structures, r²SCAN+rVV10 converged them, and any other method is a single point on those. This sort of step missed our check against measurements. Against 3 measured activation energies of hydrides' and HCl's sticking on Si(001) and Ge(001), with zero-point terms added and the lowest of our mechanisms for each, r²SCAN+rVV10 was off by 0.33 eV on average (98% of their mean size), and too low in each. On the same structures the error was 0.26 eV (77%) in HSE06-D3(BJ), 0.21 eV (62%) in rev-vdW-DF2, 0.19 eV (57%) in RPBE. An apparent activation energy of sticking is only a rough measure of the saddle's energy from the gas. RPBE has no dispersion term, so can put a state that dispersion binds, as it does a large adsorbed molecule, far too high. The methods' agreement is therefore also counted without it."], "members": [{"member": "GaAs, at two bonded surface atoms (bare Ga and bare As)", "r²SCAN+rVV10": 1.14, "HSE06-D3(BJ)": 1.2, "rev-vdW-DF2": 1.12, "RPBE": 1.24, "ωB97M-V": 1.45}, {"member": "InP, at two bonded surface atoms (bare In and bare P)", "r²SCAN+rVV10": 0.91, "HSE06-D3(BJ)": 0.97, "rev-vdW-DF2": 0.89, "RPBE": 0.9, "ωB97M-V": 1.27}], "agreement": {"margin": 0.03, "all methods but RPBE": {"on_each_member's_sign": {"agree": 2, "disagree": 0}, "on_each_pair's_order": {"agree": 1, "disagree": 0}}, "all methods": {"on_each_member's_sign": {"agree": 2, "disagree": 0}, "on_each_pair's_order": {"agree": 1, "disagree": 0}}, "HSE06-D3(BJ) against r²SCAN+rVV10": {"on_each_member's_sign": {"agree": 2, "disagree": 0}, "on_each_pair's_order": {"agree": 1, "disagree": 0}, "mean_difference": 0.06, "mean_absolute_difference_as_percent_of_the_mean_size": 5.9, "mean_absolute_difference_in_changes_between_members_as_percent_of_their_mean_size": 0.0}, "rev-vdW-DF2 against r²SCAN+rVV10": {"on_each_member's_sign": {"agree": 2, "disagree": 0}, "on_each_pair's_order": {"agree": 1, "disagree": 0}, "mean_difference": -0.02, "mean_absolute_difference_as_percent_of_the_mean_size": 2.0, "mean_absolute_difference_in_changes_between_members_as_percent_of_their_mean_size": 0.0}, "ωB97M-V against r²SCAN+rVV10": {"on_each_member's_sign": {"agree": 2, "disagree": 0}, "on_each_pair's_order": {"agree": 1, "disagree": 0}, "mean_difference": 0.335, "mean_absolute_difference_as_percent_of_the_mean_size": 32.7, "mean_absolute_difference_in_changes_between_members_as_percent_of_their_mean_size": 21.7}, "RPBE against r²SCAN+rVV10": {"on_each_member's_sign": {"agree": 2, "disagree": 0}, "on_each_pair's_order": {"agree": 1, "disagree": 0}, "mean_difference": 0.045, "mean_absolute_difference_as_percent_of_the_mean_size": 5.4, "mean_absolute_difference_in_changes_between_members_as_percent_of_their_mean_size": 47.8}}}, {"quantity": "the saddle's energy from the gas, in eV", "methods_and_checks": ["Plane-wave PAW DFT on slabs in the DFT code, with no zero-point terms. A learned potential proposed the structures, r²SCAN+rVV10 converged them, and any other method is a single point on those. This sort of step missed our check against measurements. Against 3 measured activation energies of hydrides' and HCl's sticking on Si(001) and Ge(001), with zero-point terms added and the lowest of our mechanisms for each, r²SCAN+rVV10 was off by 0.33 eV on average (98% of their mean size), and too low in each. On the same structures the error was 0.26 eV (77%) in HSE06-D3(BJ), 0.21 eV (62%) in rev-vdW-DF2, 0.19 eV (57%) in RPBE. An apparent activation energy of sticking is only a rough measure of the saddle's energy from the gas. RPBE has no dispersion term, so can put a state that dispersion binds, as it does a large adsorbed molecule, far too high. The methods' agreement is therefore also counted without it."], "members": [{"member": "GaAs, at two bonded surface atoms (bare Ga and bare As)", "r²SCAN+rVV10": 0.38, "HSE06-D3(BJ)": 0.24, "rev-vdW-DF2": 0.53, "RPBE": 1.24, "ωB97M-V": 0.69}, {"member": "InP, at two bonded surface atoms (bare In and bare P)", "r²SCAN+rVV10": 0.19, "HSE06-D3(BJ)": 0.08, "rev-vdW-DF2": 0.3, "RPBE": 0.91, "ωB97M-V": 0.52}], "agreement": {"margin": 0.03, "all methods but RPBE": {"on_each_member's_sign": {"agree": 2, "disagree": 0}, "on_each_pair's_order": {"agree": 1, "disagree": 0}}, "all methods": {"on_each_member's_sign": {"agree": 2, "disagree": 0}, "on_each_pair's_order": {"agree": 1, "disagree": 0}}, "HSE06-D3(BJ) against r²SCAN+rVV10": {"on_each_member's_sign": {"agree": 2, "disagree": 0}, "on_each_pair's_order": {"agree": 1, "disagree": 0}, "mean_difference": -0.125, "mean_absolute_difference_as_percent_of_the_mean_size": 43.9, "mean_absolute_difference_in_changes_between_members_as_percent_of_their_mean_size": 15.8}, "rev-vdW-DF2 against r²SCAN+rVV10": {"on_each_member's_sign": {"agree": 2, "disagree": 0}, "on_each_pair's_order": {"agree": 1, "disagree": 0}, "mean_difference": 0.13, "mean_absolute_difference_as_percent_of_the_mean_size": 45.6, "mean_absolute_difference_in_changes_between_members_as_percent_of_their_mean_size": 21.1}, "ωB97M-V against r²SCAN+rVV10": {"on_each_member's_sign": {"agree": 2, "disagree": 0}, "on_each_pair's_order": {"agree": 1, "disagree": 0}, "mean_difference": 0.32, "mean_absolute_difference_as_percent_of_the_mean_size": 112.3, "mean_absolute_difference_in_changes_between_members_as_percent_of_their_mean_size": 10.5}, "RPBE against r²SCAN+rVV10": {"on_each_member's_sign": {"agree": 2, "disagree": 0}, "on_each_pair's_order": {"agree": 1, "disagree": 0}, "mean_difference": 0.79, "mean_absolute_difference_as_percent_of_the_mean_size": 277.2, "mean_absolute_difference_in_changes_between_members_as_percent_of_their_mean_size": 73.7}}}, {"quantity": "the adsorption energy, in eV", "methods_and_checks": ["Plane-wave PAW DFT on slabs in the DFT code, with no zero-point terms. A learned potential proposed the structures, r²SCAN+rVV10 converged them, and any other method is a single point on those. This sort of step missed our check against measurements. Against 3 measured activation energies of hydrides' and HCl's sticking on Si(001) and Ge(001), with zero-point terms added and the lowest of our mechanisms for each, r²SCAN+rVV10 was off by 0.33 eV on average (98% of their mean size), and too low in each. On the same structures the error was 0.26 eV (77%) in HSE06-D3(BJ), 0.21 eV (62%) in rev-vdW-DF2, 0.19 eV (57%) in RPBE. An apparent activation energy of sticking is only a rough measure of the saddle's energy from the gas. RPBE has no dispersion term, so can put a state that dispersion binds, as it does a large adsorbed molecule, far too high. The methods' agreement is therefore also counted without it."], "members": [{"member": "GaAs, at two bonded surface atoms (bare Ga and bare As)", "r²SCAN+rVV10": -0.76, "HSE06-D3(BJ)": -0.96, "rev-vdW-DF2": -0.6, "RPBE": 0.04, "ωB97M-V": -0.76}, {"member": "InP, at two bonded surface atoms (bare In and bare P)", "r²SCAN+rVV10": -0.72, "HSE06-D3(BJ)": -0.89, "rev-vdW-DF2": -0.59, "RPBE": 0.01, "ωB97M-V": -0.74}], "agreement": {"margin": 0.03, "all methods but RPBE": {"on_each_member's_sign": {"agree": 2, "disagree": 0}, "on_each_pair's_order": {"agree": 0, "disagree": 0, "too_close_to_tell": 1}}, "all methods": {"on_each_member's_sign": {"agree": 0, "disagree": 1, "too_close_to_tell": 1}, "on_each_pair's_order": {"agree": 0, "disagree": 0, "too_close_to_tell": 1}}, "HSE06-D3(BJ) against r²SCAN+rVV10": {"on_each_member's_sign": {"agree": 2, "disagree": 0}, "on_each_pair's_order": {"agree": 1, "disagree": 0}, "mean_difference": -0.185, "mean_absolute_difference_as_percent_of_the_mean_size": 25.0, "mean_absolute_difference_in_changes_between_members_as_percent_of_their_mean_size": 75.0}, "rev-vdW-DF2 against r²SCAN+rVV10": {"on_each_member's_sign": {"agree": 2, "disagree": 0}, "on_each_pair's_order": {"agree": 0, "disagree": 0, "too_close_to_tell": 1}, "mean_difference": 0.145, "mean_absolute_difference_as_percent_of_the_mean_size": 19.6, "mean_absolute_difference_in_changes_between_members_as_percent_of_their_mean_size": 75.0}, "ωB97M-V against r²SCAN+rVV10": {"on_each_member's_sign": {"agree": 2, "disagree": 0}, "on_each_pair's_order": {"agree": 0, "disagree": 0, "too_close_to_tell": 1}, "mean_difference": -0.01, "mean_absolute_difference_as_percent_of_the_mean_size": 1.4, "mean_absolute_difference_in_changes_between_members_as_percent_of_their_mean_size": 50.0}, "RPBE against r²SCAN+rVV10": {"on_each_member's_sign": {"agree": 0, "disagree": 1, "too_close_to_tell": 1}, "on_each_pair's_order": {"agree": 0, "disagree": 0, "too_close_to_tell": 1}, "mean_difference": 0.765, "mean_absolute_difference_as_percent_of_the_mean_size": 103.4, "mean_absolute_difference_in_changes_between_members_as_percent_of_their_mean_size": 175.0}}}, {"quantity": "the reaction energy, in eV", "methods_and_checks": ["Plane-wave PAW DFT on slabs in the DFT code, with no zero-point terms. A learned potential proposed the structures, r²SCAN+rVV10 converged them, and any other method is a single point on those. This sort of step missed our check against measurements. Against 3 measured activation energies of hydrides' and HCl's sticking on Si(001) and Ge(001), with zero-point terms added and the lowest of our mechanisms for each, r²SCAN+rVV10 was off by 0.33 eV on average (98% of their mean size), and too low in each. On the same structures the error was 0.26 eV (77%) in HSE06-D3(BJ), 0.21 eV (62%) in rev-vdW-DF2, 0.19 eV (57%) in RPBE. An apparent activation energy of sticking is only a rough measure of the saddle's energy from the gas. RPBE has no dispersion term, so can put a state that dispersion binds, as it does a large adsorbed molecule, far too high. The methods' agreement is therefore also counted without it."], "members": [{"member": "GaAs, at two bonded surface atoms (bare Ga and bare As)", "r²SCAN+rVV10": -0.62, "HSE06-D3(BJ)": -0.79, "rev-vdW-DF2": -0.39, "RPBE": 0.26, "ωB97M-V": -0.62}, {"member": "InP, at two bonded surface atoms (bare In and bare P)", "r²SCAN+rVV10": -0.95, "HSE06-D3(BJ)": -1.14, "rev-vdW-DF2": -0.79, "RPBE": -0.21, "ωB97M-V": -0.99}], "agreement": {"margin": 0.03, "all methods but RPBE": {"on_each_member's_sign": {"agree": 2, "disagree": 0}, "on_each_pair's_order": {"agree": 1, "disagree": 0}}, "all methods": {"on_each_member's_sign": {"agree": 1, "disagree": 1}, "on_each_pair's_order": {"agree": 1, "disagree": 0}}, "HSE06-D3(BJ) against r²SCAN+rVV10": {"on_each_member's_sign": {"agree": 2, "disagree": 0}, "on_each_pair's_order": {"agree": 1, "disagree": 0}, "mean_difference": -0.18, "mean_absolute_difference_as_percent_of_the_mean_size": 22.9, "mean_absolute_difference_in_changes_between_members_as_percent_of_their_mean_size": 6.1}, "rev-vdW-DF2 against r²SCAN+rVV10": {"on_each_member's_sign": {"agree": 2, "disagree": 0}, "on_each_pair's_order": {"agree": 1, "disagree": 0}, "mean_difference": 0.195, "mean_absolute_difference_as_percent_of_the_mean_size": 24.8, "mean_absolute_difference_in_changes_between_members_as_percent_of_their_mean_size": 21.2}, "ωB97M-V against r²SCAN+rVV10": {"on_each_member's_sign": {"agree": 2, "disagree": 0}, "on_each_pair's_order": {"agree": 1, "disagree": 0}, "mean_difference": -0.02, "mean_absolute_difference_as_percent_of_the_mean_size": 2.5, "mean_absolute_difference_in_changes_between_members_as_percent_of_their_mean_size": 12.1}, "RPBE against r²SCAN+rVV10": {"on_each_member's_sign": {"agree": 1, "disagree": 1}, "on_each_pair's_order": {"agree": 1, "disagree": 0}, "mean_difference": 0.81, "mean_absolute_difference_as_percent_of_the_mean_size": 103.2, "mean_absolute_difference_in_changes_between_members_as_percent_of_their_mean_size": 42.4}}}]}